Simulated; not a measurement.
{"formula": "SrCN2", "space_group": "R-3m", "property": "surface energy and band edges", "of": {"face": "(0 1 -1 2)", "termination": "N, with SrC at 0.51 Å beneath it as cut"}, "method": {"name": "r²SCAN on a slab, with HSE06 for the band edges that are marked so", "program": "dft", "known_error": "In our tests on ten faces, ionisation energies were on average 0.4 eV off in HSE06 and 0.8 in r²SCAN, and up to 1.1 and 1.7 too low (MgO), and seven faces' affinities 0.3 and 0.4 eV off on average, and up to 0.9 and 1.2; the surface energy is untested."}, "notes": ["The band edges are the crystal's own, and leave out the face's states in the gap.", "The cut breaks 9.1 Sr–N (2.63 Å) bonds per nm², for the two new faces together.", "The slab is bare and stoichiometric. A learned potential (PET-OMat) chose its cut and starting positions, from which r²SCAN relaxed it, with its middle held. A reconstruction may have been missed.", "The remaining notes are on the crystal's structure and ground state.", "The gap in r²SCAN is typically 20 to 30% too narrow, by our tests."], "values": {"surface_energy_J_per_m2": 0.42, "ionisation_energy_eV": 4.65, "electron_affinity_eV": 1.1, "ionisation_energy_hse06_eV": 5.18, "electron_affinity_hse06_eV": 0.79, "gap_at_face_eV": 3.35, "filled_surface_states_above_valence_top_eV": 0.2, "tensile_surface_stress_averaged_over_directions_N_per_m": -0.3, "outer_atoms_move_out_from_slab_middle_A": {"N": -0.24}}, "structure": {"cell": {"a": 3.973, "c": 15.095}, "sites": [["Sr", "3a", 0, 0, 0], ["C", "3b", 0, 0, 0.5], ["N", "6c", 0, 0, 0.4185]], "relaxed_in": "r²SCAN", "starting_structure": "a measured one from the Crystallography Open Database", "slab": {"atoms": 28, "thickness_A": 21.9, "surface_cell": {"a": 3.97, "b": 5.53, "gamma": 90.0}}}, "ground_state": {"method": "r²SCAN", "program": "dft", "energy_above_hull_meV_per_atom": 0, "magnetic_order": "none"}, "run_times": {"this_property": ["The learned potential PET-OMat, first guess at the structure, which DFT may not use (4 atoms): 10 s on 4 vCPUs (AMD EPYC).", "The learned potential PET-OMat, screening and relaxations of candidate slabs, 3 runs (at most 128 atoms): from 72 s (1 face) to 4.2 min (14 faces) on 16 vCPUs (AMD EPYC), summing to 7.9 min.", "r²SCAN relaxation in a fixed cell, 5 runs (cell with vacuum): from 9 s (28 atoms, 15 k-points, 4 steps) to 58 s (48 atoms, 9 k-points, 9 steps) on 16 vCPUs, summing to 1.7 min.", "r²SCAN single point, 7 runs: from 6 s (4 atoms, 156 k-points) to 21 s (20 atoms, 24 k-points, cell with vacuum) on 4 vCPUs (AMD EPYC), summing to 75 s.", "r²SCAN single point, 3 runs (cell with vacuum): from 6 s (28 atoms, 24 k-points) to 24 s (48 atoms, 9 k-points) on 16 vCPUs (AMD EPYC), summing to 43 s.", "r²SCAN single point with band energies, 2 runs (cell with vacuum): 19 s (28 atoms, 24 k-points, bands at 33 k-points) and 32 s (40 atoms, 12 k-points, bands at 29 k-points) on 16 vCPUs (AMD EPYC).", "r²SCAN single point with band energies (4 atoms, 108 k-points, bands at 1 k-point): 4 s on 4 vCPUs (AMD EPYC).", "HSE06 single point with band energies (4 atoms, 108 k-points, bands at 2 k-points): 7 s on 16 vCPUs (AMD EPYC).", "HSE06 single point, 2 runs (cell with vacuum): 83 s (20 atoms, 12 k-points) and 2.5 min (28 atoms, 6 k-points) on 16 vCPUs (AMD EPYC).", "Together these used 4.1 vCPU-hours.", "These runs were for 3 cuts of its faces together."]}}